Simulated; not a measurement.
{"formula": "HfZrCS", "space_group": "P-3m1", "property": "electric field gradients and quadrupole couplings", "method": {"name": "r²SCAN", "program": "dft", "known_error": "In our tests on 74 crystals, 83 quadrupole couplings of various elements lay typically 10% from the measured ones, and within 25% four times in five, though small ones can be far off."}, "notes": ["The gradients are for atoms at rest. Vzz is the tensor's principal value of largest size. A coupling is the size of eQVzz/h, for the isotope's tabulated quadrupole moment Q (Stone, IAEA, INDC(NDS)-0833, 2021). A site's number counts its element's sites in the structure's order.", "Spin–orbit coupling is left out, which can move the gradients at and beside Hf. In our tests it moved some heavy elements' by next to nothing, and Bi's in Bi₂Se₃ by over half."], "caution": "Some of these results are doubtful; see the notes after them.", "structure": {"cell": {"a": 3.402, "c": 12.117}, "sites": [["Hf", "2d", "1/3", "2/3", 0.0988], ["Zr", "2d", "1/3", "2/3", 0.399], ["C", "1a", 0, 0, 0], ["C", "1b", 0, 0, 0.5], ["S", "2d", "1/3", "2/3", 0.7542]], "relaxed_in": "r²SCAN", "starting_structure": "a calculated one from the Open Quantum Materials Database"}, "values": {"sites": {"Hf": {"Vzz_1e21_V_per_m2": 2.12, "asymmetry": 0.0, "isotope": "177Hf", "quadrupole_coupling_size_MHz": 173, "highest_NQR_line_MHz": 37.1}, "Zr": {"Vzz_1e21_V_per_m2": 1.17, "asymmetry": 0.0, "isotope": "91Zr", "quadrupole_coupling_size_MHz": 5.0, "highest_NQR_line_MHz": 1.5}, "C1": {"Vzz_1e21_V_per_m2": 0.34, "asymmetry": 0.0}, "C2": {"Vzz_1e21_V_per_m2": 0.48, "asymmetry": 0.0}, "S": {"Vzz_1e21_V_per_m2": 2.88, "asymmetry": 0.0, "Vzz_axis": "along c", "isotope": "33S", "quadrupole_coupling_size_MHz": 4.83, "highest_NQR_line_MHz": 2.41}}}, "ground_state": {"method": "r²SCAN", "program": "dft", "energy_above_hull_meV_per_atom": 1, "magnetic_order": "none"}, "notes_on_the_results": {"notes": ["By Löwdin's projections, S's p orbital along the axis of Vzz holds 1.53 electrons, and the two across it 1.58 each on average. These counts move charge from anions to cations, so they compare only between sites with like neighbours, and to about 0.03 electron. In our tests an imbalance of under 0.2 electron followed the gradient poorly.", "At Hf, Zr, C1 and C2, a coarser mesh of k-points may change the gradient by up to a quarter, or by 0.04 × 10²¹ V/m² where it is small."]}, "run_times": {"this_property": ["r²SCAN single point with electric field gradients, 2 runs (8 atoms): 11 s (1,800 k-points) and 13 s (4,032 k-points) on 16 vCPUs (AMD EPYC).", "r²SCAN single point (8 atoms, 900 k-points): 25 s on 4 vCPUs (Intel Xeon).", "Together these used 8.1 vCPU-minutes."]}}